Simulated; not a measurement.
{"formula": "Ti7VN8", "space_group": "Fm-3m", "property": "electron–phonon coupling and superconductivity", "method": {"name": "An attempt at harmonic phonons and their coupling to the electrons by linear response in r²SCAN, without spin–orbit coupling, and then at the isotropic Eliashberg equations, with an assumed μ* of 0.13, the conventional value (arXiv:cond-mat/9604124), which we take at the phonons' root mean square energy", "program": "dft", "known_error": "In our tests on 39 superconductors it gave 0.3 to 5.5 times the measured transition temperature, and typically 1.3 times, on 20 its λ was typically 1.5 times the value inferred from experiment, and a few metals that hardly superconduct, or don't, got transitions of up to 12 K."}, "notes": ["The remaining notes are on the crystal's structure and ground state.", "r²SCAN can give a metal moments that are too large, or that the real one lacks, and can choose the wrong order."], "caution": "Some of these results are doubtful; see the notes after them.", "structure": {"cell": {"a": 8.452}, "sites": [["Ti", "4a", 0, 0, 0], ["Ti", "24d", 0, 0.25, 0.25], ["V", "4b", 0.5, 0.5, 0.5], ["N", "8c", 0.25, 0.25, 0.25], ["N", "24e", 0.249, 0, 0]], "relaxed_in": "r²SCAN", "starting_structure": "an ordered model of a disordered alloy, made by putting other elements into a structure from the Materials Project or the Crystallography Open Database and relaxing it with the learned potential PET-OMat"}, "values": {"electron_phonon_coupling_lambda": null, "superconducting_temperature_K": null}, "ground_state": {"method": "r²SCAN", "program": "dft", "energy_above_hull_meV_per_atom": 5, "magnetic_order": "ferrimagnetic"}, "notes_on_the_results": {"notes": ["No value is given. The ground state has moments, which a run in PBEsol didn't keep, and this calculation is of the crystal without them.", "The run's numbers follow all the same. They may be far off.", "The DFT code relaxed the crystal again in r²SCAN, where its volume is 0.7% smaller. Linear response gave its harmonic phonons and their coupling to the electrons, on a mesh that stands for a supercell 12 Å wide. The electrons' smearing of 0.4 eV, with which the phonons were calculated, can hide a weak charge-density wave.", "Coupling: λ = 1.16, with 0.44 states per eV per atom at r²SCAN's Fermi level. The phonons that couple have a logarithmic mean of 23.8 meV and a root mean square of 33.5 meV, so λ⟨ω²⟩ = 1304 meV². That product goes inversely as the mass of the atoms that move, so it weighs light atoms most, and compares the strength of scattering only between crystals of like masses. The highest phonon is 76.2 meV.", "Phonons under 20.7 meV give half of λ. By wavevector, the 44% of the zone that couples most strongly gives half. The three lowest of the 48 branches give 40%. By the atoms that move, Ti gives 0.56, V gives 0.40 and N gives 0.20.", "Transition: the isotropic Eliashberg equations give 20.5 K with an assumed repulsion of μ* = 0.13 at the phonons' root mean square energy, 24.1 K with 0.10 and 17.3 K with 0.16. McMillan's formula gives 20.9 K, and Allen and Dynes's 22.6 K.", "The anisotropic equations, which let the gap vary over the Fermi surface as it can in a clean crystal, and follow the density of states away from the Fermi level, give 21.2 K. At a quarter of that temperature, the middle 90% of the states at the Fermi level have gaps of 2.83 to 4.20 meV, a spread of 38% of their mean.", "The coupling makes the electrons 1 + λ = 2.16 times as heavy, and with that their heat capacity over the temperature is γ = 35.78 mJ/(mol K²) per formula unit. The bands alone give a plasma energy of E = 5.6 eV and a Fermi speed of v = 0.51 × 10⁶ m/s, in the mean over directions. Without defects, the London penetration depth is then ħc√(1 + λ)/E = 52 nm. Mitrović's fit gives a superconducting gap of Δ = 3.54 meV for the isotropic transition, and so a coherence length of ħv/(πΔ(1 + λ)) = 13.8 nm.", "With an eighth of the points on the mesh for the Fermi surface, λ comes out 23% higher, and the transition 7.7 K higher. That is usually mostly the coarser mesh's own error, and no error bar. The density of states on the mesh for the Fermi surface is 6% above the converged one, so λ is probably about as much too high. The phonons' own mesh wasn't refined."]}, "run_times": {"this_property": ["r²SCAN single point, 2 runs (16 atoms): 6 s (4×4×4 k-mesh) and 10 s (9×9×9 k-mesh) on 4 vCPUs (AMD EPYC).", "r²SCAN relaxation (16 atoms, 7×7×7 k-mesh, 5 steps): 6 s on 16 vCPUs (AMD EPYC).", "r²SCAN DFPT electron–phonon coupling with its ground state, Boltzmann resistivity and Eliashberg equations (16 atoms, 6×6×6 k-mesh, 2×2×2 q-mesh, 14×14×14 fine k- and q-mesh): 46 min on 60 vCPUs (Intel Xeon).", "Together these used 46 vCPU-hours."]}}